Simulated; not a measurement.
{"formula": "RbNaS", "space_group": "P4/nmm", "property": "point defect", "of": {"defect": "Mg on Na's site"}, "method": {"name": "r²SCAN+rVV10 supercell at one k-point, searched from several starting structures in PBEsol, corrected for its size, and set against HSE06's band edges", "program": "VASP 6.6.1, with our DFT code for the band edges and the permittivity, and pydefect 0.10.1 for the correction"}, "notes": ["Charges from +1 to −1 were calculated, in a supercell of 48 atoms whose images lie 12.0 Å apart. There, at one mean-value k-point, away from Γ, VASP relaxed eleven defect structures with PBEsol, and then, with r²SCAN+rVV10, the best at each charge that the defect held. A relaxation stops, often at its first step in the second functional, once it is predicted to gain under 4 meV more in the first or 8 meV in the second, and that gain is counted. One that runs out of steps may have up to 50 meV left. The size correction (after Kumagai and Oba) uses a static permittivity of 6.9 to 7.6 by axis.", "The remaining notes are on the crystal's structure and ground state.", "The gap in r²SCAN+rVV10 is typically 20 to 30% too narrow, by our tests."], "caution": "Some of these results are doubtful; see the notes after them.", "values": {"host_band_gap_eV": 3.46, "stable_charges": [1, 0], "further_charges_may_be_stable": true, "transition_levels": [{"charges": "+1/0", "above_valence_band_eV": 3.39, "below_conduction_band_eV": 0.08, "kind": "shallow donor"}], "formation_energy_with_fermi_level_at_valence_band_top_eV": {"+1": -2.46, "0": 0.93}, "formation_energy_with_fermi_level_in_mid_gap_eV": -0.73, "growth_for_these_energies": {"favours_the_defect": "most", "chemical_potentials_from_elements_at_0_K_eV": {"Mg": 0.0, "Na": -0.1}, "in_equilibrium_with": ["elemental Mg", "solid Rb₂MgS₂ from OQMD"]}}, "structure": {"origin_choice": 2, "cell": {"a": 4.664, "c": 7.508}, "sites": [["Rb", "2c", 0.25, 0.25, 0.3509], ["Na", "2a", 0.75, 0.25, 0], ["S", "2c", 0.25, 0.25, 0.7943]], "relaxed_in": "r²SCAN+rVV10", "starting_structure": "a measured one from the Crystallography Open Database"}, "ground_state": {"method": "r²SCAN+rVV10", "program": "our DFT code", "energy_above_hull_meV_per_atom": 0, "magnetic_order": "none"}, "notes_on_the_results": {"notes": ["Aligned by the mean electrostatic potential, HSE06's valence-band top lies 0.41 eV below r²SCAN+rVV10's, and its conduction-band bottom 0.08 eV above r²SCAN+rVV10's, whose gap is 2.98 eV with the supercell's settings. Unless it is said below, a deep level stays put while those edges move, so its depth changes by that edge's shift.", "The level (+1/0) is shallow: no deeper state of its electron was found by a search that began in PBEsol, and a hydrogen-like model with a calculated band mass of 0.3 free-electron masses binds it by roughly 0.076 eV.", "At a charge of +1, it has 4 S at 2.52 Å and 4 Na at 3.34 Å, where Na had 4 S at 2.80 Å and 4 Na at 3.30 Å.", "At a charge of −1 the extra electrons spread widely from each of the search's usual starting structures that settled in PBEsol, whose conduction band lies too low. So four distorted starting structures were relaxed again at a k-point where that band lies 0.87 eV higher. The lowest structure that kept those electrons localised was relaxed in r²SCAN+rVV10 at the usual k-point, but gave no such state there. A DX centre isn't ruled out.", "With the Fermi level less than 2.46 eV above the valence-band top its energy is below zero, so it would form until it had pushed the Fermi level back.", "Only the nearest neighbours are listed, so longer bonds may be left out. HSE06 often makes so wide a gap too narrow, by a few tenths of an eV or, in the widest, by over 2 eV, so levels may lie further from one edge or both than is given, and one just inside the true gap may be missed. The edges' error also passes into the formation energies of charged states, and of those with a shallow or localised carrier.", "The remaining notes are on the crystal's structure and ground state.", "Learned potentials relaxed some other structures of this formula and put them higher, and DFT didn't calculate them, so one may still be lower."], "on_the_method": {"known_error": "Twenty donors' levels were 0.15 eV from measured ones on average, but the seven deeper than 0.1 eV were 0.4 off and the worst 1.4; formation energies were 0.5 eV off for Schottky and Frenkel pairs, nearly all in halides, and a like calculation of neutral oxygen vacancies was 0.8 eV off."}}, "run_times": {"this_property": ["Our DFT code, r²SCAN single point, 2 runs (6 atoms): 6 s (75 k-points) and 9 s (256 k-points) on 4 vCPUs (AMD EPYC).", "Our DFT code, r²SCAN single point with band energies, 3 runs (6 atoms, 75 k-points): from 4 s (bands at 5 k-points) to 10 s (bands at 63 k-points) on 4 vCPUs (AMD EPYC), summing to 22 s.", "Our DFT code, HSE06 single point (6 atoms, 32 k-points): 8 s on 16 vCPUs (Intel Xeon).", "Our DFT code, r²SCAN single point with band energies (6 atoms, 128 k-points, bands at 4 k-points): 5 s on 4 vCPUs (Intel Xeon).", "Our DFT code, r²SCAN DFPT Γ-point phonons, permittivity and Born charges with their ground state (6 atoms, 75 k-points, further k-points of its own for the field's response): 22 s on 4 vCPUs (Intel Xeon).", "pydefect, finite-size charge corrections, 11 runs: 2 to 4 s each on 4 vCPUs (AMD EPYC), summing to 31 s.", "Its runs, timed or not, include those on the perfect crystal, and any on an element, but not those behind its hull of competing phases."]}}